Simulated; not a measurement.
{"material": "amorphous SiO₂/largely crystalline HfO₂ with an oxide layer of 75% Ti and 25% Li", "family": "dipole layers between amorphous silica and largely crystalline hafnia", "design": {"dopant": "Li", "codopant": "Ti", "share": 75}, "added_cations_1e14_per_cm2": {"Li": 1.81, "Ti": 5.44}, "method": "Learned potentials made this structure. NEP89 quenched the two films, and PET-MAD relaxed them, and then, with every mass set to 25 u, melted the middle of the stack at 5000 K, held it at 3200 K for 4.5 ps, cooled it to 1400 K in 9 ps and then to 100 K, and relaxed it. r²SCAN at 500 eV (PAW, Γ point, dipole correction) then relaxed it for up to 12 steps, towards 0.12 eV/Å. Atoms tagged 0 stayed where the potentials put them, and those tagged 2 moved as one body. The undoped stacks' and crystalline oxides' values were calculated beforehand in the DFT code, with the same PAW files. A threshold shift is the vacuum step of a blank, which is the same stack with a layer of HfO₂, less this stack's.", "check_against_measurements": "This method missed its check: for six elements, differences between mean shifts were 0.32 V off, where 0.25 was allowed and predicting no change gives 0.44. That supports a large change's direction, and not its size. The other quantities are unchecked. No measured shift was compared for Li. Measured with Ti alone, in other stacks: about +0.25 V for 1 nm of its oxide (Maeng et al., Applied Physics Letters 96, 082905, 2010).", "limits": "There is no silicon channel, gate metal or fixed charge, and the layer was put at the interface by hand. The potentials have no explicit long-range electrostatics. PET-MAD's energies favour large dipoles more than r²SCAN's do, so it probably exaggerates differences between layers. The slab's free faces can set its gap. The melt's height is fixed by an assumed volume for each oxide, which the added thickness mostly repeats.", "note": "This is one small glass. Its step scatters from glass to glass by 0.6 to 1.2 V, depending on the layer, so only the mean of many is a prediction. A state's shares are as the DFT code divides it among the atoms, and another division would give other shares.", "zero_of_the_shifts": "The blank only adds HfO₂ to HfO₂, which should shift nothing, yet its vacuum step lies 0.26 ± 0.05 V from that of the stack with no layer, for an unknown cause. So the zero of these shifts is unsure by about that much, and those from the blank were mostly more negative than the measured ones.", "threshold_shift_of_all_cells_V": {"mean": -0.454, "standard_error": 0.077, "cells": 128, "mean_from_the_stack_with_no_layer": -0.189}, "r2SCAN": {"vacuum_step_hafnia_less_silica_eV": -0.09, "slab_gap_eV": 2.68, "highest_filled_state_shares": {"O": 0.95, "Si": 0.0, "Hf": 0.05, "Ti": 0.0, "Li": 0.0}, "lowest_empty_state_shares": {"O": 0.25, "Si": 0.01, "Hf": 0.08, "Ti": 0.66, "Li": 0.0}, "threshold_shift_V": -1.55, "largest_force_left_eV_per_angstrom": 0.102, "dopants": {"Li": {"effective_coordination_number": 2.76, "oxygen_bond_angstrom": 1.942, "share_of_its_oxygens_on_Si": 0.5, "share_of_its_oxygens_on_Hf": 0.5}, "Ti": {"effective_coordination_number": 4.19, "oxygen_bond_angstrom": 1.855, "share_of_its_oxygens_on_Si": 0.39, "share_of_its_oxygens_on_Hf": 0.7}}, "Si_O_Si_bridges": 40, "oxygens_on_one_Si": 16, "O_O_bonds": 0}, "HSE06_on_that_structure": {"vacuum_step_hafnia_less_silica_eV": -0.106, "slab_gap_eV": 3.844}, "structure_from_the_learned_potentials": {"cell_angstrom": [10.5, 10.5, 28.0], "elements": "O O Si O Si O Si O O O O Si O Si O O Si O O O O O O Si O O O O Si O O O Si Si Si O O Si O O Si O Si O O Si Si O O Si O Si Si O Si Si O O O O O O O O O O O Si O O Si Si O O Hf Hf O O O Hf Hf O O O O Hf Hf O Hf O Hf Hf O O O O O O O Hf Hf O O O O O O O O O Hf Hf O O O Hf Hf O O Hf O Hf O O O O Hf O Hf Hf O Hf Hf O O O O O Hf O Hf O O O O O O O O Ti Li Li Ti O Ti O Ti Ti O Ti O O O O O", "tags": "000011001110110101010000001100001000010110110011101011110100011001001010111221221112122122212111212211112111122112121222212221112221122212121221111111111111111111111", "positions_angstrom": [[2.664, 7.051, 7.237], [5.564, 3.476, 7.708], [6.219, 0.589, 6.738], [2.446, 10.055, 8.648], [1.277, 4.282, 10.977], [7.7, 9.827, 9.842], [6.163, 3.412, 6.208], [1.375, 8.033, 5.204], [0.893, 3.402, 15.086], [6.613, 6.733, 9.754], [7.703, 6.291, 13.684], [8.824, 4.387, 7.026], [5.1, 6.763, 11.937], [8.221, 1.682, 11.827], [7.292, 1.156, 7.85], [10.318, 7.188, 12.228], [5.41, 6.345, 5.714], [4.014, 7.165, 9.556], [6.736, 7.254, 5.405], [1.621, 0.736, 12.976], [0.376, 8.959, 7.456], [8.032, 5.595, 7.706], [9.531, 3.603, 8.266], [0.558, 3.048, 8.288], [3.46, 4.846, 8.287], [6.916, 9.828, 6.004], [4.87, 3.358, 10.074], [8.214, 1.896, 10.139], [0.179, 8.973, 5.857], [4.008, 6.889, 5.02], [3.392, 2.081, 8.309], [5.607, 4.732, 5.391], [0.837, 9.94, 18.2], [7.649, 8.38, 6.196], [3.836, 6.4, 8.164], [9.908, 4.815, 5.885], [5.872, 1.86, 5.741], [0.056, 0.391, 13.341], [5.21, 6.528, 7.313], [0.78, 8.47, 10.034], [10.082, 2.545, 15.536], [7.77, 8.082, 7.806], [5.315, 7.415, 10.49], [9.214, 6.874, 9.737], [9.162, 8.438, 5.558], [3.307, 0.58, 7.686], [7.913, 6.821, 8.794], [10.084, 1.137, 14.689], [0.434, 3.934, 12.308], [0.934, 4.253, 5.78], [0.998, 5.771, 10.366], [4.21, 3.451, 8.572], [8.371, 0.599, 9.122], [6.982, 0.599, 11.989], [0.788, 9.605, 8.862], [6.941, 9.649, 11.268], [0.987, 2.714, 5.158], [2.773, 4.152, 11.641], [1.383, 4.032, 7.309], [1.86, 5.415, 5.147], [4.829, 0.07, 7.434], [1.107, 3.159, 9.791], [9.96, 0.12, 9.115], [2.594, 0.757, 6.231], [7.766, 3.491, 6.226], [7.969, 3.022, 12.601], [0.278, 0.039, 5.351], [2.464, 6.873, 5.617], [5.505, 9.026, 10.76], [0.528, 1.597, 7.54], [0.06, 7.1, 10.625], [1.073, 1.298, 6.01], [5.113, 7.169, 15.163], [4.267, 2.347, 17.024], [6.009, 3.754, 17.336], [2.354, 8.72, 22.559], [0.884, 8.723, 21.165], [2.725, 8.832, 13.308], [8.855, 8.732, 20.958], [2.356, 1.718, 22.558], [5.876, 6.773, 17.184], [10.073, 7.189, 15.037], [6.927, 5.589, 18.445], [1.209, 10.472, 22.98], [2.057, 7.981, 15.74], [2.355, 5.216, 22.556], [10.272, 3.47, 21.443], [4.897, 3.409, 19.264], [7.609, 5.222, 22.543], [3.653, 6.969, 22.929], [5.018, 6.971, 21.453], [3.437, 1.815, 18.84], [3.652, 10.47, 22.934], [10.2, 2.059, 17.066], [7.866, 8.842, 14.858], [4.623, 7.05, 19.225], [8.855, 1.721, 20.961], [3.657, 0.426, 14.961], [0.887, 5.219, 21.16], [5.016, 10.471, 21.456], [8.866, 5.079, 18.756], [7.575, 8.515, 12.242], [4.557, 0.01, 19.343], [1.989, 6.088, 17.987], [3.601, 8.725, 20.973], [8.003, 0.341, 17.502], [9.87, 6.912, 19.193], [4.517, 5.194, 17.3], [7.685, 3.15, 18.217], [6.13, 8.722, 21.16], [5.019, 3.47, 21.453], [1.255, 7.63, 13.884], [9.972, 3.483, 19.391], [6.133, 1.719, 21.166], [10.32, 0.12, 19.272], [10.274, 6.971, 21.442], [3.628, 8.806, 18.875], [8.906, 6.974, 22.911], [6.462, 10.469, 22.978], [7.608, 8.722, 22.545], [8.858, 5.223, 20.958], [6.04, 7.605, 13.433], [1.208, 3.471, 22.98], [8.904, 10.474, 22.921], [3.605, 1.718, 20.972], [1.616, 8.556, 18.608], [0.457, 7.027, 17.32], [7.518, 8.093, 17.5], [7.61, 1.72, 22.549], [10.27, 10.474, 21.446], [3.653, 3.466, 22.929], [3.862, 8.775, 15.3], [9.082, 1.792, 18.643], [6.133, 5.222, 21.159], [6.463, 3.474, 22.974], [1.211, 6.968, 22.974], [2.276, 3.356, 18.946], [8.903, 3.472, 22.914], [7.287, 4.215, 14.193], [3.604, 5.217, 20.972], [3.315, 5.028, 18.893], [0.886, 1.722, 21.164], [6.464, 6.973, 22.972], [10.287, 9.227, 17.094], [6.041, 2.801, 15.294], [2.161, 0.37, 17.991], [1.992, 5.802, 13.844], [8.777, 3.407, 15.187], [5.634, 4.102, 12.84], [4.41, 3.266, 11.956], [8.362, 8.178, 19.271], [6.736, 3.025, 9.477], [8.918, 7.782, 13.776], [6.675, 5.178, 15.971], [8.398, 9.384, 16.617], [4.266, 1.406, 12.202], [3.357, 0.126, 13.102], [1.75, 4.068, 13.661], [9.82, 5.456, 17.108], [4.346, 2.177, 15.226], [3.425, 3.183, 14.045], [4.632, 8.67, 17.143], [5.077, 9.332, 13.664], [10.385, 9.3, 13.574], [9.607, 0.892, 12.119]]}, "structure_after_r2SCAN": {"cell_angstrom": [10.5, 10.5, 28.0], "elements": "O O Si O Si O Si O O O O Si O Si O O Si O O O O O O Si O O O O Si O O O Si Si Si O O Si O O Si O Si O O Si Si O O Si O Si Si O Si Si O O O O O O O O O O O Si O O Si Si O O Hf Hf O O O Hf Hf O O O O Hf Hf O Hf O Hf Hf O O O O O O O Hf Hf O O O O O O O O O Hf Hf O O O Hf Hf O O Hf O Hf O O O O Hf O Hf Hf O Hf Hf O O O O O Hf O Hf O O O O O O O O Ti Li Li Ti O Ti O Ti Ti O Ti O O O O O", "tags": "000011001110110101010000001100001000010110110011101011110100011001001010111221221112122122212111212211112111122112121222212221112221122212121221111111111111111111111", "positions_angstrom": [[2.664, 7.051, 7.237], [5.564, 3.476, 7.708], [6.219, 0.589, 6.738], [2.446, 10.055, 8.648], [1.217, 4.304, 10.94], [7.698, 9.834, 9.785], [6.163, 3.412, 6.208], [1.375, 8.033, 5.204], [0.764, 3.486, 15.118], [6.562, 6.714, 9.722], [7.607, 6.258, 13.574], [8.824, 4.387, 7.026], [5.081, 6.821, 11.921], [8.131, 1.698, 11.766], [7.292, 1.156, 7.85], [10.233, 7.152, 12.165], [5.41, 6.345, 5.714], [3.976, 7.169, 9.55], [6.736, 7.254, 5.405], [1.576, 0.634, 12.709], [0.376, 8.959, 7.456], [8.032, 5.595, 7.706], [9.531, 3.603, 8.266], [0.558, 3.048, 8.288], [3.46, 4.846, 8.287], [6.916, 9.828, 6.004], [4.842, 3.373, 10.077], [8.18, 1.917, 10.09], [0.179, 8.973, 5.857], [4.008, 6.889, 5.02], [3.392, 2.081, 8.309], [5.607, 4.732, 5.391], [0.434, 9.936, 17.995], [7.649, 8.38, 6.196], [3.836, 6.4, 8.164], [9.908, 4.815, 5.885], [5.872, 1.86, 5.741], [0.027, 0.379, 13.198], [5.21, 6.528, 7.313], [0.758, 8.469, 10.023], [9.969, 2.535, 15.43], [7.77, 8.082, 7.806], [5.285, 7.434, 10.468], [9.16, 6.898, 9.719], [9.162, 8.438, 5.558], [3.307, 0.58, 7.686], [7.87, 6.817, 8.783], [10.185, 1.172, 14.552], [0.354, 3.953, 12.257], [0.934, 4.253, 5.78], [0.923, 5.767, 10.281], [4.21, 3.451, 8.572], [8.369, 0.618, 9.097], [6.923, 0.585, 11.92], [0.78, 9.614, 8.861], [6.902, 9.649, 11.179], [0.987, 2.714, 5.158], [2.709, 4.257, 11.577], [1.383, 4.032, 7.309], [1.86, 5.415, 5.147], [4.829, 0.07, 7.434], [1.094, 3.138, 9.79], [9.961, 0.134, 9.108], [2.594, 0.757, 6.231], [7.766, 3.491, 6.226], [7.778, 3.059, 12.462], [0.278, 0.039, 5.351], [2.464, 6.873, 5.617], [5.462, 9.057, 10.65], [0.528, 1.597, 7.54], [0.015, 7.098, 10.57], [1.073, 1.298, 6.01], [4.919, 7.227, 15.065], [3.944, 2.319, 16.813], [5.641, 3.754, 17.166], [1.907, 8.704, 22.355], [0.437, 8.707, 20.961], [2.643, 8.755, 13.16], [8.407, 8.715, 20.754], [1.909, 1.702, 22.354], [5.494, 6.777, 17.087], [9.916, 7.18, 14.933], [6.524, 5.548, 18.299], [0.761, 10.456, 22.776], [1.867, 8.1, 15.628], [1.908, 5.2, 22.352], [9.825, 3.454, 21.239], [4.49, 3.398, 19.06], [7.162, 5.206, 22.339], [3.206, 6.953, 22.725], [4.571, 6.955, 21.249], [3.046, 1.806, 18.628], [3.205, 10.453, 22.73], [9.92, 1.98, 16.939], [7.618, 8.748, 14.668], [4.211, 7.032, 19.027], [8.408, 1.705, 20.757], [3.423, 0.402, 14.779], [0.44, 5.203, 20.956], [4.569, 10.454, 21.252], [8.465, 5.046, 18.569], [7.516, 8.487, 12.118], [4.131, -0.003, 19.148], [1.606, 6.096, 17.783], [3.154, 8.708, 20.769], [7.617, 0.351, 17.239], [9.464, 6.891, 19.002], [4.144, 5.193, 17.088], [7.322, 3.13, 18.006], [5.683, 8.706, 20.956], [4.572, 3.454, 21.249], [1.145, 7.664, 13.808], [9.575, 3.459, 19.186], [5.685, 1.703, 20.962], [9.895, 0.081, 19.068], [9.826, 6.955, 21.238], [3.2, 8.797, 18.69], [8.458, 6.958, 22.707], [6.015, 10.452, 22.774], [7.16, 8.706, 22.341], [8.411, 5.207, 20.754], [5.971, 7.681, 13.443], [0.761, 3.455, 22.776], [8.456, 10.457, 22.717], [3.157, 1.701, 20.768], [1.194, 8.552, 18.428], [0.042, 7.006, 17.16], [7.169, 8.078, 17.341], [7.163, 1.704, 22.345], [9.823, 10.457, 21.242], [3.205, 3.45, 22.725], [3.662, 8.827, 15.177], [8.701, 1.772, 18.447], [5.685, 5.206, 20.955], [6.016, 3.458, 22.77], [0.764, 6.952, 22.77], [1.889, 3.344, 18.694], [8.456, 3.456, 22.71], [7.135, 4.22, 14.13], [3.157, 5.201, 20.768], [2.921, 5.015, 18.676], [0.439, 1.706, 20.96], [6.017, 6.956, 22.768], [9.902, 9.217, 16.882], [5.85, 2.743, 15.182], [1.762, 0.36, 17.798], [1.874, 5.833, 13.837], [8.646, 3.339, 15.014], [5.481, 4.2, 12.818], [4.294, 3.321, 11.946], [7.996, 8.153, 19.074], [6.728, 3.147, 9.609], [8.81, 7.713, 13.616], [6.376, 5.156, 15.819], [8.03, 9.362, 16.434], [4.251, 1.458, 12.215], [3.329, 0.055, 12.898], [1.604, 4.114, 13.661], [9.409, 5.438, 16.919], [4.165, 2.123, 15.042], [3.262, 3.213, 13.92], [4.337, 8.697, 17.034], [4.956, 9.4, 13.529], [10.265, 9.303, 13.466], [9.527, 0.937, 12.05]]}, "run_times": ["melt and quench of 2 cells with the learned potential PET-MAD, 64 runs (165 atoms): 2,270 to 5,485 s each on 4 vCPUs (AMD EPYC, Intel Xeon).", "r²SCAN relaxation, 128 runs (165 atoms): 124 to 843 s each on 16 vCPUs (AMD EPYC, Intel Xeon).", "HSE06 single point, 4 runs (165 atoms): 485 to 1,230 s each on 16 vCPUs (AMD EPYC, Intel Xeon)."]}